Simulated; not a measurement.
{"formula": "Fe4Si", "space_group": "I4/m", "property": "plasma frequency and Fermi velocity", "method": {"name": "r²SCAN", "program": "The DFT code and BoltzTraP2 26.3.1", "known_error": "In our tests on 28 metals, its plasma frequencies missed the measured ones by 13% in the median and were mostly too high, most of all in the magnets Fe and FeSn, at 1.7 and 2.6 times the measured."}, "notes": ["BoltzTraP2 interpolated the bands from 537 irreducible k-points. The sums over the Fermi surface are at 300 K, without spin–orbit coupling. The plasma frequency is Drude's, unscreened. All electrons are taken to have one mean free path λ, which isn't calculated. Correlations that make electrons heavier are left out.", "These are the figures of the magnetic order that is given, and can change much with that order.", "The remaining notes are on the crystal's structure and ground state.", "r²SCAN puts the magnetic metals Cr, Fe and Co too low in energy beside many of their compounds, so one that has been made can seem unstable, most of all where that element is among its competing phases.", "r²SCAN can give a metal moments that are too large, or that the real one lacks, and can choose the wrong order."], "structure": {"cell": {"a": 5.482, "c": 3.862}, "sites": [["Fe", "8h", 0.2038, 0.3953, 0], ["Si", "2a", 0, 0, 0]], "relaxed_in": "r²SCAN", "starting_structure": "a calculated one from the Alexandria database"}, "values": {"plasma_frequency_eV": 5.9, "rms_fermi_velocity_1e5_m_per_s": 5.95, "resistivity_times_mean_free_path_1e-16_ohm_m2": 10.3, "lowest_plasma_frequency_eV": 5.87, "highest_plasma_frequency_eV": 5.97, "resistivity_times_mean_free_path_along_best_axis_1e-16_ohm_m2": 9.83, "resistivity_times_mean_free_path_along_worst_axis_1e-16_ohm_m2": 10.6, "spin_polarisation_of_current_percent": 80}, "ground_state": {"method": "r²SCAN", "program": "dft", "energy_above_hull_meV_per_atom": 61, "magnetic_order": "ferromagnetic"}, "notes_on_the_results": {"notes": ["The plasma frequency is 5.87 eV in the ab plane and 5.97 along c, with a root mean square of 5.90.", "The resistivity times λ is 10.6 × 10⁻¹⁶ Ω m² in the ab plane and 9.83 along c, with a harmonic mean of 10.3.", "The mean plasma frequency is 5.60 eV for the majority spin and 1.86 eV for the minority spin, which add in squares. In these sums the two spins have 0.17 and 0.26 states per eV and atom, with root-mean-square velocities of 8.97 and 2.42 × 10⁵ m/s. With one relaxation time, the current's spin polarisation is 80%, in favour of the majority spin."]}, "run_times": {"this_property": ["r²SCAN single point with band energies, 3 runs (5 atoms, 2,048 k-points, spin-polarised): from 10 s (bands at 168 k-points) to 13 s (bands at 537 k-points) on 16 vCPUs (AMD EPYC), summing to 33 s.", "BoltzTraP2, band interpolation and Boltzmann transport, 2 runs (5 atoms, 8 bands): 13 s (168 irreducible k-points) and 17 s (537 irreducible k-points) on 4 vCPUs (AMD EPYC).", "Together these used 11 vCPU-minutes."]}}